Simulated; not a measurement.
{"formula": "NbP", "space_group": "I4_1md", "property": "relaxed structure and formation energy", "method": {"name": "r²SCAN", "program": "dft", "known_error": "On compounds other than oxides and halides in our tests, it missed measured formation enthalpies by 0.06 eV per atom and volumes by 1.6% on average."}, "notes": ["A learned potential took the relaxation's first steps, and DFT finished it. No distortion of lower symmetry was looked for, except any that an order of spins or orbitals brings, so the crystal may be unstable against one.", "The hull is built from a list of measured and predicted phases of these elements, in the same method. Most of those were relaxed by a learned potential and then loosely by DFT, which in a few left the potential's cell as it was.", "In our tests the cohesive energies of 22 transition metals missed by 0.4 eV per atom on average, and a compound carries its elements' errors in proportion.", "The formation energy is relative to bcc Nb and black P (measured enthalpies start from red P or else from white P, which lies higher)."], "caution": "Some of these results are doubtful; see the notes after them.", "structure": {"cell": {"a": 3.34, "c": 11.448}, "sites": [["Nb", "4a", 0, 0, 0], ["P", "4a", 0, 0, 0.4171]], "relaxed_in": "r²SCAN", "before_relaxation": {"source": "a calculated one from the Materials Project", "space_group": "I4_1md", "cell": {"a": 3.35, "c": 11.48}, "sites": [["Nb", "4a", 0, 0, 0], ["P", "4a", 0, 0, 0.4171]]}}, "values": {"formation_energy_eV_per_atom": -1.107, "energy_above_hull_meV_per_atom": 0, "cohesive_energy_eV_per_atom": 6.02, "band_gap_eV": 0.0, "states_at_fermi_level_per_eV_per_atom": 0.05, "unenhanced_sommerfeld_coefficient_mJ_per_K2_per_mol_of_atoms": 0.13, "density_g_per_cm3": 6.44, "volume_Å3_per_atom": 15.96, "magnetic_order": "none", "dimensions_of_bonding": 3, "is_polar": true, "nearest_neighbours_Å": {"Nb–P": 2.54}, "neighbours": {"Nb": "6 P (2 at 2.54 and 4 at 2.55 Å) and 8 Nb (4 at 3.31 and 4 at 3.34 Å) [NbP₆ trigonal prism]", "P": "6 Nb (2 at 2.54 and 4 at 2.55 Å)"}, "lowest_mixture_of_other_formulas": [{"formula": "Nb4P3", "space_group": "Cmcm", "share_of_atoms": 0.7, "formation_energy_eV_per_atom": -1.015, "structure_is_by_analogy": true}, {"formula": "NbP2", "space_group": "C2/m", "share_of_atoms": 0.3, "formation_energy_eV_per_atom": -0.771, "structure_is_from": "the Materials Project"}], "energy_above_that_mixture_meV_per_atom": -166}, "measured": ["The measured topological class is that of a semimetal whose bands touch, a Weyl semimetal (quoted by Ding et al., arXiv:2601.05522, 2026).", "The measured bulk modulus is 207 ± 9 GPa, with its pressure derivative fixed at 5, by x-ray diffraction under pressure (Gupta et al., arXiv:1709.09368, 2017).", "The measured Sommerfeld coefficient is 0.15 mJ/K² per mole of formula units, below 10 K, from the heat capacity, on a single crystal (Watzman et al., arXiv:1703.04700, 2017).", "The measured elastic constants are C₁₁ = 350 GPa, C₄₄ = 109 GPa and C₆₆ = 200 GPa, by ultrasound pulse-echo measurements, on a single crystal (Schindler et al., arXiv:2007.00963, 2020).", "The measured elastic constant C₃₃ is about 280 GPa, at 1.8 K, from the speed of sound, on a single crystal (Galeski et al., arXiv:2210.13221, 2022).", "Measured: Sommerfeld coefficient 0.075 mJ/(K² mol of atoms) (below 10 K, from the heat capacity, on a single crystal).", "Measured: band gap 0 eV (non-centrosymmetric tetragonal, metallic, no gap).", "Measured: density 6.5 g/cm³ (tetragonal, 298 K)."], "notes_on_the_results": {"notes": ["The states at the Fermi level are averaged over about 0.1 eV. Its bands overlap so little that this average may be what gives it most of them, so they and the Sommerfeld coefficient are only rough.", "Another structure of this formula, one built by analogy with a form of TaP, in space group P-6m2, lies 11 meV per atom above the crystal.", "The relaxed crystal is itself among the listed phases, one from the Materials Project, and the Materials Project or the COD lists a sample in its space group.", "No lower state came from starting with parallel spins.", "It has no gap, as the valence and conduction bands overlap, by at least 0.20 eV.", "Its bands, in r²SCAN, touch or overlap only slightly, and that functional can close a real gap."]}, "run_times": {"relaxation_and_ground_state": ["r²SCAN single point, 4 runs (4 atoms): from 3 s (512 k-points, light settings) to 15 s (512 k-points, spin-polarised, light settings) on 4 vCPUs (Intel Xeon), summing to 34 s.", "r²SCAN relaxation, 2 runs (4 atoms): 8 s (288 k-points, 5 steps) and 10 s (576 k-points, 4 steps) on 4 vCPUs (Intel Xeon).", "r²SCAN relaxation (4 atoms, 3,200 k-points, 4 steps): 11 s on 16 vCPUs (Intel Xeon).", "r²SCAN single point with band energies, 3 runs (4 atoms, 800 k-points): from 4 s (bands at 22 k-points) to 16 s (bands at 29 k-points) on 4 vCPUs (Intel Xeon), summing to 29 s.", "r²SCAN single point with band energies (4 atoms, 800 k-points, bands at 940 k-points): 7 s on 16 vCPUs (Intel Xeon).", "Together these used 10 vCPU-minutes."]}}